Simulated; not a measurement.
{"formula": "Bi3FeMo2O12", "space_group": "C2/c", "property": "relaxed structure and ground state", "method": {"name": "PBE0", "program": "dft", "in_general": "The crystal is relaxed with density functional theory in a plane-wave PAW code, using PBE0, a hybrid functional with a quarter of exact exchange, with spin. DFT starts from a learned potential's guess (PET-MAD or PET-OMat) where that lies near the starting structure, and from the starting structure too where the guess goes far. A few collinear magnetic orders are tried wherever a moment survives, and the relaxation keeps the starting symmetry unless such an order lowers it. All this is at 0 K, for perfectly ordered crystals, without zero-point energy, spin–orbit coupling, a Hubbard U or long-range dispersion forces. Here r²SCAN relaxes each crystal first and searches its magnetic orders. PBE0 then relaxes it again on a coarser k-mesh, and its energy is corrected to the usual mesh by the change that r²SCAN shows between the two. In HSE06, where we tested it, that leaves an error of about 2 meV per atom in an insulator, and up to 20 in a metal. Where both functionals give a crystal no moments and a gap of over 0.15 eV, and r²SCAN shows that the coarser mesh displaces its structure, that is corrected in the same way.", "caveats": ["Spin–orbit coupling, which is left out, may narrow this gap. In our tests on 266 insulators with bismuth, pooled over methods from PBE and r²SCAN to hybrids and G₀W₀, it took 0.45 eV off the gap in the median, and up to 1.7."]}, "values": {"volume_Å3_per_atom": 13.94, "density_g_per_cm3": 7.06, "formation_energy_eV_per_atom": -1.645, "band_gap_eV": 4.38, "least_direct_gap_eV": 4.41, "magnetic_order": "antiferromagnetic", "net_spin_moment_μB_per_formula_unit": 0.0, "largest_atomic_spin_moment_μB": 3.88}, "structure": {"cell": {"a": 16.941, "b": 11.747, "c": 5.283, "beta": 107.36}, "sites": [["Bi", "4e", 0, 0.1593, 0.25], ["Bi", "8f", 0.1511, 0.3889, 0.4057], ["Fe", "4e", 0, 0.6184, 0.25], ["Mo", "8f", 0.1691, 0.1298, 0.9285], ["O", "8f", 0.0488, 0.2987, 0.5244], ["O", "8f", 0.0875, 0.4586, 0.0038], ["O", "8f", 0.0934, 0.0498, 0.7065], ["O", "8f", 0.1159, 0.2101, 0.1215], ["O", "8f", 0.2157, 0.2131, 0.7408], ["O", "8f", 0.2473, 0.0444, 0.14]], "relaxed_in": "PBE0", "starting_structure": "a calculated one from the Materials Project", "before_relaxation": {"space_group": "C2/c", "cell": {"a": 17.137, "b": 11.834, "c": 5.348, "beta": 107.61}, "sites": [["Bi", "4e", 0, 0.1559, 0.25], ["Bi", "8f", 0.1519, 0.3876, 0.41], ["Fe", "4e", 0, 0.6181, 0.25], ["Mo", "8f", 0.1681, 0.1284, 0.9244], ["O", "8f", 0.0498, 0.2967, 0.5293], ["O", "8f", 0.0879, 0.4585, 0.0076], ["O", "8f", 0.0904, 0.0475, 0.6969], ["O", "8f", 0.1158, 0.2095, 0.1231], ["O", "8f", 0.2167, 0.2124, 0.737], ["O", "8f", 0.247, 0.0416, 0.1417]]}}, "notes_on_the_results": {"notes": ["Relaxed Bi₃FeMo₂O₁₂: space group C2/c, 36 atoms in the primitive cell, 13.94 Å³ per atom, 7.06 g/cm³", "Neighbours: Bi1 has 8 O (4 at 2.18 to 2.34 and 4 at 2.77 to 2.97 Å). Bi2 has 8 O (3 at 2.23 to 2.27 and 5 at 2.55 to 2.86 Å). Fe has 4 O (2 at 1.90 and 2 at 1.91 Å) [FeO₄ tetrahedron, angles 101 to 123°]. Mo has 4 O at 1.73 to 1.81 Å [MoO₄ tetrahedron, angles 106 to 114°]. O1 and O2 have 1 Fe at 1.90 to 1.91 Å and 2 Bi at 2.18 to 2.27 Å. O3 and O5 have 1 Mo at 1.73 to 1.74 Å and 2 Bi at 2.73 to 2.97 Å. O4 and O6 have 1 Mo at 1.77 to 1.81 Å and 2 Bi at 2.34 to 2.62 Å. The shortest Bi–Fe distance is 3.56 Å, Bi–Bi 3.64 Å, Bi–Mo 3.76 Å, Fe–Fe 3.84 Å and Mo–Mo 3.85 Å.", "Formation energy: −1.645 eV per atom, from rhombohedral Bi (space group R-3m), ferromagnetic bcc Fe (space group Im-3m), bcc Mo (space group Im-3m) and O₂ molecules.", "Magnetism: undecided, since PBE0 can't rank its best parallel and opposed orders. The results here are for the one that is antiferromagnetic, with no net moment. Spins are opposed in half of the Fe–Fe pairs at 3.84 Å and in all at 5.28 Å. The spins form (1 1 −1) layers 1.3 to 3.5 Å apart, two up and two down. The moments within atomic spheres, whose radii are about 0.4 of each atom's shortest bond and so grow with it, are Fe ±3.88, O1 ±0.13, O2 ±0.13 μB. r²SCAN searched the magnetic orders from ten collinear starts, and its best with opposed spins was then relaxed in PBE0, as were parallel spins. In PBE0 it lies 6.6 meV per Fe below them, give or take 72 on these k-meshes, which is too little to rank them. The order that can't be ranked against this one has a net moment. So that difference isn't given as the energy between orders. In r²SCAN itself, the best order with opposed spins lies 6.4 meV per Fe below parallel spins.", "r²SCAN had relaxed the crystal to 13.82 Å³ per atom.", "Band gap (PBE0): 4.38 eV, indirect. The least direct gap is 4.41 eV. That is in the zone of the magnetic cell, which is twice as large as the crystal's primitive cell and folds its bands. Spin–orbit coupling, which is left out, may narrow this gap. In our tests on 266 insulators with bismuth, pooled over methods from PBE and r²SCAN to hybrids and G₀W₀, it took 0.45 eV off the gap in the median, and up to 1.7. On this structure r²SCAN's gap is 2.24 eV, and direct."]}, "run_times": {"this_calculation": ["The learned potential PET-OMat, first guess at the structure, which DFT may not use (36 atoms): 9 s on 4 vCPUs (Intel Xeon).", "r²SCAN single point, 7 runs: from 9 s (36 atoms, 12 k-points, light settings) to 47 s (72 atoms, 6 k-points, spin-polarised, light settings) on 4 vCPUs, summing to 3.2 min.", "r²SCAN single point, 12 runs (spin-polarised): from 7 s (36 atoms, 16 k-points, light settings) to 86 s (72 atoms, 48 k-points) on 16 vCPUs, summing to 6.4 min.", "r²SCAN single point (72 atoms, 48 k-points, spin-polarised): 7 s on one H100 GPU.", "r²SCAN relaxation (36 atoms, 24 k-points, spin-polarised, 9 steps): 5 s on one H100 GPU.", "PBE0 single point (72 atoms, 2 k-points, spin-polarised): 1.7 min on 32 vCPUs (Intel Xeon).", "PBE0 single point (36 atoms, 12 k-points, spin-polarised): 93 s on 16 vCPUs (AMD EPYC).", "PBEsol+U single point (72 atoms, 8 k-points, spin-polarised): 18 s on 16 vCPUs (AMD EPYC).", "PBEsol+U single point (36 atoms, 9 k-points, spin-polarised): 11 s on 4 vCPUs (AMD EPYC).", "PBE0 single point (72 atoms, 2 k-points, spin-polarised): 6.3 min on 32 vCPUs (AMD EPYC).", "PBE0 single point (36 atoms, 12 k-points, spin-polarised): 4.8 min on 16 vCPUs (AMD EPYC).", "PBE0 relaxation (36 atoms, 12 k-points, spin-polarised, 7 steps): 4.7 min on 16 vCPUs (AMD EPYC).", "PBE0 relaxation (72 atoms, 2 k-points, spin-polarised, 8 steps): 5.4 min on 32 vCPUs (Intel Xeon).", "r²SCAN single point with band energies, 3 runs (72 atoms, 48 k-points, spin-polarised): from 2.3 min (bands at 45 k-points) to 3.0 min (bands at 37 k-points) on 16 vCPUs (AMD EPYC), summing to 7.7 min.", "PBE0 single point with band energies (72 atoms, 8 k-points, bands at 3 k-points, spin-polarised): 2.9 min on 32 vCPUs (AMD EPYC).", "Together these used 16 vCPU-hours and 12 s of an H100."]}}